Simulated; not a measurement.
{"formula": "Cr4Mn5", "space_group": "I4/mmm", "property": "magnetic moments under pressure", "method": {"name": "r²SCAN, from cells of slightly less and more volume with the shape and atoms relaxed, at 0 K", "program": "dft", "known_error": "In our tests of r²SCAN on three strongly magnetic metals, the net moment's fall with pressure was within 12% of the measured one in two of them, but three times too small in YFe₂, and in 29 crystals whose d ln m/d ln V was 1 or more, another meta-GGA found no magnetic order in half, and typically differed by a factor of two in the rest."}, "notes": ["r²SCAN can give V, Cr or Mn moments that are too large, or that the real metal lacks, and may then make it far too soft. In one test, on ten metals in which a third or more of the atoms were of those elements and had at least 1 μB, three bulk moduli were 24 to 43% below the measured ones, and the rest within 18%.", "The remaining notes are on the crystal's structure and ground state.", "r²SCAN puts the magnetic metals Cr, Fe and Co too low in energy beside many of their compounds, so one that has been made can seem unstable, most of all where that element is among its competing phases.", "r²SCAN can give a metal moments that are too large, or that the real one lacks, and can choose the wrong order.", "r²SCAN's large moments on Cr or Mn made several metals' volumes over 5% too large in our tests."], "caution": "Some of these results are doubtful; see the notes after them.", "structure": {"cell": {"a": 9.266, "c": 2.989}, "sites": [["Cr", "8i", 0.3346, 0, 0], ["Mn", "2a", 0, 0, 0], ["Mn", "8h", 0.3323, 0.3323, 0]], "relaxed_in": "r²SCAN", "starting_structure": "a calculated one from the Alexandria database"}, "values": {"log_moment_slope_with_log_volume": 0.79, "hydrostatic_bulk_modulus_GPa": 86.8}, "ground_state": {"method": "r²SCAN", "program": "dft", "energy_above_hull_meV_per_atom": 30, "magnetic_order": "antiferromagnetic"}, "notes_on_the_results": {"notes": ["With 2% less and more volume (steps of 0.02 in ln V), and the shape and atoms relaxed, in the same magnetic order, the pressure changes by +1.81 and −1.66 GPa, which is a bulk modulus of 86.8 GPa. Each 1% of volume changes a by 0.36% and c by 0.28%.", "The integral of the spin density's size, which is 3.62 μB per atom, changes by −1.62% when squeezed and by +1.56% when stretched, so d ln m/d ln V is 0.79.", "In this method a strain lowers the structure's energy, so it is mechanically unstable, and these results are for it with its symmetry kept."]}, "run_times": {"this_property": ["r²SCAN relaxation in a fixed cell, 7 runs (18 atoms, 352 k-points, spin-polarised): from 25 s (2 steps) to 79 s (3 steps) on 16 vCPUs, summing to 5.3 min."]}}